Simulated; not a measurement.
{"formula": "C3H5CdNO2S", "space_group": "P2_12_12_1", "property": "dielectric response", "method": {"name": "r²SCAN perturbation theory for the field, and r²SCAN+rVV10 finite displacements for the vibrations, at 0 K", "program": "dft"}, "notes": ["Harmonic stretches of bonds to H lie several per cent above the real ones.", "Any group that turns in the real crystal, and would add to the static permittivity, is held here in one orientation.", "The indices and the reflectance, at normal incidence, hold well below the gap and above the vibrations, and the polarisability is by Clausius and Mossotti's relation. A single permittivity is a mean over directions, and the single index and the reflectance follow from the mean electronic permittivity. The principal indices are listed lowest first, and the birefringence is their spread.", "Tensors have x along a and y in the plane of a and b, and a Born tensor is that of the atom at its site's listed position, with a row for each direction of the field. An element's sites are numbered in the structure's order.", "The listed frequencies are harmonic, at Γ and transverse, with each degenerate set given once. Stability away from Γ wasn't calculated.", "The static permittivity is for a cell that keeps its shape, so it leaves out any part from a piezoelectric strain.", "The remaining notes are on the crystal's structure and ground state.", "The gap in r²SCAN+rVV10 is typically 20 to 30% too narrow, by our tests."], "values": {"static_permittivity": 7.89, "electronic_permittivity": 3.45, "ionic_permittivity": 4.43, "refractive_index": 1.86, "principal_refractive_indices": [1.791, 1.884, 1.897], "birefringence": 0.106, "reflectance_below_the_gap": 0.09, "electronic_polarisability_Å3_per_formula_unit": 13.5, "static_permittivity_tensor": [[11.8, 0, 0], [0, 7.15, 0], [0, 0, 4.71]], "electronic_permittivity_tensor": [[3.6, 0, 0], [0, 3.55, 0], [0, 0, 3.21]], "born_charges_e": [{"site": "N", "mean": -0.92, "tensor": [[-0.98, 0.08, 0.15], [0.1, -0.97, 0.13], [0.07, 0.05, -0.79]]}, {"site": "H1", "mean": 0.03, "tensor": [[0.08, -0.08, -0.04], [-0.02, -0.08, 0.06], [-0.03, 0.01, 0.1]]}, {"site": "H2", "mean": 0.29, "tensor": [[0.22, -0.02, -0.01], [0.03, 0.34, 0.18], [0, 0.13, 0.29]]}, {"site": "H3", "mean": 0.07, "tensor": [[0.09, 0.02, -0.02], [0.03, -0.03, 0.12], [0.01, 0.11, 0.16]]}, {"site": "H4", "mean": -0.03, "tensor": [[0, -0.07, 0.03], [-0.01, -0.17, -0.07], [0.06, -0.06, 0.08]]}, {"site": "H5", "mean": 0.41, "tensor": [[0.49, 0.06, 0.06], [0.13, 0.43, -0.1], [-0.02, -0.11, 0.32]]}, {"site": "Cd", "mean": 2.42, "tensor": [[2.79, -0.15, -0.05], [-0.05, 2.39, -0.07], [-0.01, 0.04, 2.1]]}, {"site": "C1", "mean": 1.59, "tensor": [[1.42, 0.93, 0.57], [1.4, 2.08, -0.4], [-0.06, -0.76, 1.27]]}, {"site": "C2", "mean": 0.19, "tensor": [[0.34, 0.22, -0.36], [0.21, 0.12, -0.18], [-0.36, -0.01, 0.11]]}, {"site": "C3", "mean": 0.11, "tensor": [[-0.02, -0.21, 0.16], [-0.17, 0.52, -0.43], [-0.08, -0.23, -0.15]]}, {"site": "O1", "mean": -1.4, "tensor": [[-1.53, 0.5, -0.51], [0.76, -1.56, 0.24], [-0.05, -0.21, -1.12]]}, {"site": "O2", "mean": -1.63, "tensor": [[-1.23, -0.66, 0.24], [-0.78, -2.04, 0.77], [0.31, 0.66, -1.61]]}, {"site": "S", "mean": -1.15, "tensor": [[-1.66, 0.11, -0.04], [0.07, -1.03, -0.25], [0, -0.23, -0.75]]}], "infrared_active_frequencies_cm-1": [53, 62, 63, 66, 70, 80, 103, 104, 108, 113, 118, 130, 132, 134, 142, 148, 152, 156, 163, 170, 171, 182, 191, 216, 221, 228, 229, 242, 245, 255, 281, 282, 296, 356, 360, 367, 402, 403, 412, 471, 472, 473, 567, 567, 568, 587, 588, 589, 656, 658, 658, 690, 694, 704, 811, 811, 811, 881, 884, 886, 922, 923, 924, 976, 982, 982, 1060, 1064, 1072, 1098, 1099, 1099, 1156, 1176, 1180, 1202, 1206, 1207, 1281, 1288, 1290, 1324, 1325, 1327, 1332, 1333, 1333, 1413, 1417, 1420, 1480, 1480, 1482, 1571, 1596, 1612, 1634, 1643, 1648, 3006, 3006, 3007, 3059, 3059, 3060, 3124, 3124, 3124, 3446, 3446, 3447, 3508, 3508, 3509], "permittivity_that_each_adds": [0.0, 0.05, 0.02, 0.18, 1.46, 0.34, 0.01, 0.07, 0.21, 0.37, 0.1, 0.06, 0.0, 0.09, 0.06, 0.55, 0.01, 0.13, 0.07, 0.04, 0.01, 0.05, 0.0, 0.0, 0.04, 0.07, 0.04, 0.03, 0.0, 0.0, 0.0, 0.01, 0.01, 0.02, 0.03, 0.01, 0.0, 0.0, 0.0, 0.0, 0.0, 0.01, 0.0, 0.03, 0.01, 0.0, 0.0, 0.01, 0.0, 0.0, 0.0, 0.0, 0.0, 0.0, 0.0, 0.0, 0.01, 0.0, 0.01, 0.0, 0.0, 0.0, 0.0, 0.0, 0.0, 0.0, 0.03, 0.01, 0.01, 0.0, 0.0, 0.0, 0.0, 0.0, 0.0, 0.0, 0.0, 0.0, 0.0, 0.0, 0.0, 0.0, 0.01, 0.0, 0.0, 0.0, 0.0, 0.01, 0.0, 0.01, 0.0, 0.0, 0.0, 0.04, 0.02, 0.0, 0.01, 0.01, 0.0, 0.0, 0.0, 0.0, 0.0, 0.0, 0.0, 0.0, 0.0, 0.0, 0.0, 0.0, 0.0, 0.0, 0.0, 0.0], "other_optical_frequencies_cm-1": [41, 74, 87, 105, 114, 129, 140, 150, 173, 224, 245, 285, 360, 409, 467, 560, 588, 658, 700, 811, 879, 924, 973, 1061, 1099, 1158, 1211, 1286, 1322, 1333, 1413, 1480, 1577, 1634, 3007, 3059, 3124, 3446, 3507], "highest_polar_longitudinal_frequency_cm-1": 3510}, "structure": {"cell": {"a": 5.583, "b": 9.466, "c": 9.488}, "sites": [["N", "4a", 0.0506, 0.007, 0.4244], ["H", "4a", 0.0048, 0.3983, 0.4532], ["H", "4a", 0.0158, 0.4659, 0.1667], ["H", "4a", 0.0678, 0.4905, 0.6116], ["H", "4a", 0.1466, 0.6979, 0.0739], ["H", "4a", 0.1955, 0.065, 0.3944], ["Cd", "4a", 0.1472, 0.8374, 0.5919], ["C", "4a", 0.0476, 0.6429, 0.8623], ["C", "4a", 0.1251, 0.6011, 0.0115], ["C", "4a", 0.1302, 0.4696, 0.5048], ["O", "4a", 0.1128, 0.0737, 0.6987], ["O", "4a", 0.1647, 0.745, 0.8099], ["S", "4a", 0.1305, 0.6351, 0.4042]], "relaxed_in": "r²SCAN+rVV10", "starting_structure": "a measured one from the Crystallography Open Database"}, "ground_state": {"method": "r²SCAN+rVV10", "program": "dft", "energy_above_hull_meV_per_atom": 152, "magnetic_order": "none"}, "notes_on_the_results": {"notes": ["Of the 4.43 that the ions add to the mean permittivity, 1.46 comes from the vibration at 70 cm⁻¹ (kinetic energy 62% Cd, 14% O and 13% C), 0.55 from that at 148 cm⁻¹ (50% O, 23% Cd and 18% C) and 0.37 from that at 113 cm⁻¹ (33% S, 27% O, 19% C and 13% Cd). The lowest vibration that adds 0.1 or more is at 66 cm⁻¹ (68% Cd), and adds 0.18. The polar vibrations' mean frequency, weighted by what each adds and taken over inverse squares, is 92 cm⁻¹.", "The lowest optical vibration's kinetic energy is 83% Cd, and the highest one's 92% H."], "on_the_method": {"known_error": "In our tests against measurements, in r²SCAN, electronic permittivities of main-group and closed-shell compounds were typically 4% too high (65 crystals), and static ones under 20 were 4% off (85, mostly measured at room temperature), but no tested crystal was molecular or hydrogen-bonded."}}, "run_times": {"this_property": ["r²SCAN+rVV10 finite-difference Γ-point phonons with their ground state (52 atoms, 24 k-points): 26 min on 16 vCPUs (Intel Xeon).", "r²SCAN DFPT permittivity and Born charges with their ground state (52 atoms, 24 k-points, further k-points of its own for the field's response): 51 s on 16 vCPUs (Intel Xeon).", "Together these used 7.1 vCPU-hours."]}}